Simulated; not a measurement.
{"film": "NbSi2", "face": "NbSi₂(10-12)", "precursor": "NbF5", "co_reactants": ["SiH2I2"], "about": "A calculated cycle of thermal atomic layer deposition (ALD), in growth on one face of the film itself, so it says nothing of nucleation on another material. Its values are calculated, and use a measurement only where they say so. The precursor and the process may never have been tried, and volatility wasn't calculated. * marks an adsorbed species, (g) a gas and (s) a solid. Formulas show which atoms are joined, and no multiple bonds.", "caveat": "In rev-vdW-DF2's tests of this slab with Cl, CO and an adatom, a finer k-mesh than the energies' moved an energy of adsorption by up to 0.006 eV (0.5%), a wider cell (where the site was the same) by 0.01 eV (1.0%), and more held layers by 0.03 eV (2.5%), where the percentages are of those energies' mean size.", "series": ["Thermal ALD on NbSi₂(10-12) with SiH2I2, in which the metal's precursor changes", "Thermal ALD on NbSi₂(10-12) from NbF5, in which the co-reactant changes", "Thermal ALD from NbF5 and SiH2I2, in which the film or its face changes"], "conditions": "NbF5 at 10 Pa for 2 s, then SiH2I2 at 100 Pa for 10 s, each followed by 5 s in vacuum. Single NbF5 units are in equilibrium with larger molecules, which are taken to land as such units with no barrier.", "method": {"slab": "The slab was cut from the crystal at rev-vdW-DF2's lattice (a = 4.810, c = 6.607 Å), and is 7.6 Å thick, with its lowest 52% of atoms held and Si outermost. In rev-vdW-DF2 it had the lowest surface energy, by only 1 to 3%, of 24 endings of 6 low-index faces that aren't polar, each in its smallest cell, at chemical potentials midway between those of the film's equilibria with its two neighbouring solids.", "dft": "Plane-wave PAW DFT in our DFT code. Each adsorbed fragment and each step was calculated alone on a slab about 11 to 14 Å wide. Learned potentials proposed poses and paths, and rev-vdW-DF2 gave the structures and the adsorbates' harmonic vibrations. r²SCAN+rVV10, optB88-vdW and RPBE are single points on those. optB88-vdW is close kin to rev-vdW-DF2, so their agreement shows little. RPBE has no dispersion, and can leave a molecule unbound on those structures, which acts as a false barrier to its landing, so its kinetics means little for bulky precursors.", "network": "The steps were listed by rule: the loss of each ligand, the scissions of small fragments, chosen transfers of H and of ligands, and the ways to volatile products. A step outside that list may be faster. A metal complex or silane that any of our cycles doses is taken only in the pose in which it lands, even where a step makes it on the face. Some have a form that is lower by 0.2 to about 2 eV, so such a step can be far too slow.", "rates": "Harmonic transition-state theory, on the adsorbates' own modes less a saddle's lowest, with those under 50 cm⁻¹ raised to that, and ideal gases with their full entropy. There's no tunnelling, and equivalent paths count once. Diffusion and a molecule's landing in its adsorbed state are assumed to have no barrier. An atom joins or leaves a solid, with no barrier, as a bare adatom. On a flat face a lone one usually lies well above the solid, so the last ligand may leave more easily at a real step or island. A metal atom can also do so with one of the face's O, as at a kink, and in a further run with one halogen. Either can give etching, which may or may not be real. Where DFT's layers of a compound film's own elements, or of Al or Zn, gather into islands, atoms also pass straight between those and the solids, which can speed etching as well as growth, though a step's values are a lone adatom's. Other atoms first have to leave theirs.", "simulation": "Our own mean-field rate equations, with 15 sites a nm² and nothing fitted to measurements, ran from the clean face for up to 100 cycles. Residues can go on building up for thousands, so even a growth that isn't marked as still changing may later fall, or stop. By-products never return, one with a metal, Si or B but no C or H leaves no faster than its vapour pressure in that functional allows (where it isn't also a reactant, and the calculated solids and 100 Pa of O2 can make it up; RPBE's is often many powers of ten above the others', and can give false etching), and the face keeps its structure. In a cycle, residues stay on top and block the face, and a solid that their chemical potentials favour is only noted. The precursor was also run by itself, on the steps that all its cycles on this face share, and once more with its metal's carbides, nitrides, oxides and phosphides free to grow and one atomic layer of the film within reach. Any carbon of its own can also become graphite, with no barrier, in a third such run, and in no other. In those three its own O, and its N except on a nitride, are crowded as its other fragments are. No other solid has a surface of its own, so the model can miss the growth of an oxide that ends a real window. The cycles ended sooner only where they repeated exactly, or were very slow to integrate. Any others are marked as still changing if their deposit varied by over 5% plus 0.005 atoms a nm² in the last 30, unless they swing. A swing's mean can depend on the time steps. The metal and each calculated compound of the film's two elements can grow, with no barrier to nucleation or to mixing, though a bare metal atom reaches a compound only through its pure solid, and one atomic layer of the earlier film can react in each cycle, or in the whole of a reactant's run by itself. Many windows rest on that depth. Si or B that nothing takes up stays adsorbed, so its dose limits itself by assumption. Bare foreign adatoms that are under 1e-20 a site name no solid, unless the face also holds islands of them, or bare carbon chains.", "crowding": "A fragment's binding weakens as in DFT's layers of it, or of one with the same two or more atoms other than H, and steeply beyond the densest, which a small cell can make too sharp for a large ligand. Any other, and NH3, is raised by the layer's spreading pressure times its van der Waals footprint, and if it's volatile by at most its binding. Any attraction in DFT's layers is left out, unless single atoms gather into islands. A gas with a calculated vapour pressure counts as volatile above 1e-4 Pa, a sharp switch that can itself start or stop the growth. Only this cycle's own layers lend their curves, so another cycle on this face may crowd the same fragment differently. A molecule that may lie on top of the layer takes almost no room, so one that evaporates slowly can pile up past a layer. A metal complex's saddle is raised as its reactants are, and any other by the mean of its two sides. There are no hydrogen bonds between unlike species, so NH3 and H2O are hindered too much. In 5678 of our rev-vdW-DF2 calculations of a fragment or a saddle in a layer of another, made after this rule was chosen, the mean rise was 0.52 eV, and 0.80 eV by this rule, whose mean error was 0.50 eV (77% of the rises' mean size). 40% of those layers were of O, CO, Cl or F, and 75% on pure metals. A full layer can jam, since a step's products need their whole size in it, which can give a false lack of growth. Growth can be very sensitive to those sizes: making one residue 7% smaller cut one cycle's a hundredfold, and giving fragments that differ only in H their own sizes, in place of one, moved some onsets by over 200 K, in several functionals alike. The model also assumes that H crowds only H, that bare metal atoms crowd only each other, that a co-reactant's own O, N, halogen, Si, B, Al or Zn species crowd only each other (but for O beside a halide or oxide precursor), and that all the rest crowd each other. In DFT's layers those groups do crowd each other. The assumption stands in for a real layer's defects and for reactions on top of it, so the groups' amounts can add up to more than a real face holds. One further run has a single group."}, "checks_against_measurements": ["This model missed our pass mark against published processes (70% of each outcome right, and temperatures within 50 K, better than guessing their median and 75% in order). So did an earlier version, whose cases guided its changes. It ran at its own doses, on flat faces, and is fitted to no case, but wasn't built blind to any. Growth counted, self-limited or not, at any temperature that the paper tried, unless one foreign solid stayed favoured. The figures are rev-vdW-DF2's. Its new cases are too few for a pass. Of 6 processes that grew the metal, it grew it in 3, but all of those are just old cases with one more dose. In 6 that grew an oxide or a nitride, it grew no metal, but nothing else either. For 7 precursors, its temperatures of decomposition were a mean 219 K from the published ones (42% of the absolute temperature; +162 K with its sign), or 120 K (23%; +40 K) if their carbon can become graphite, against 85 K for guessing their median. Many of the published ones are only upper bounds, and one is disputed. On the old cases, which are no test of the changes, it grew the metal in 19 of the 24 that did (RPBE in 4, and rev-vdW-DF2 in 2 if every adsorbate crowds every other), and wrongly in 3 of the 11 that didn't. It was off by 78 K (16%; +58 K) in 18 lowest reported temperatures of growth, against 47 K for guessing, and by 267 K (50%; +255 K) in 8 of decomposition, or 126 K (24%; +37 K) with graphite, against 86 K. Temperatures outside 50 to 650 °C count as those ends, and without graphite 9 of the 15 precursors didn't decompose below 650 °C. Most of the processes that grew the metal burn the ligands of Ru, Rh or Ir, and none confirms the model's growth from a chloride, or of a silicide or an aluminide.", "Against the tabulated enthalpies of 26 whole reactions of 12 precursors (halides, carbonyls and RuO₄), for each molecule of precursor, the mean absolute error was 1.57 eV (47% of the mean size) in rev-vdW-DF2, 1.59 (47%) in r²SCAN+rVV10, 1.94 (57%) in optB88-vdW and 1.76 (52%) in RPBE. Every one was too far uphill in every method, so the methods' spread doesn't show this error. VASP repeated three of them in all but RPBE, and was a further 0.05 to 0.36 eV uphill (2% to 13% of the error). In rev-vdW-DF2, 93 differences between them of over 0.3 eV (5.1 on average) were 15% off, and 95% had the right sign. So rev-vdW-DF2 missed our pass mark (0.5 eV and 15%). For 3 that burn two precursors' ligands, the mean absolute error was 5.53 eV (8.9% of the mean size) in rev-vdW-DF2, 4.46 (7.1%) in r²SCAN+rVV10, 5.67 (9.1%) in optB88-vdW and 4.88 (7.8%) in RPBE. So rev-vdW-DF2 missed our pass mark (the same).", "Against 15 barriers of small molecules on Ru, Rh, Ir and NiAl, derived from measurements (three are those of functionals that match molecular beams, one of them RPBE), the mean absolute error was 0.41 eV (46% of the mean size) in rev-vdW-DF2, 0.50 (55%) in r²SCAN+rVV10, 0.35 (39%) in optB88-vdW and 0.16 (18%) in RPBE. On average rev-vdW-DF2 put the 7 from the gas 0.56 eV (77%) too low, the 5 splittings on the surface 0.29 eV (31%) too low and the 3 recombinations 0.28 eV (22%) too high. In rev-vdW-DF2, 29 differences between them of over 0.2 eV (0.87 on average) were 58% off, and 86% had the right sign. So rev-vdW-DF2 missed our pass mark (0.2 eV and 25%, with differences under 50% off and 85% right in sign). RPBE met it. Trends between faces are barely tested. No measured case had a halogen, a precursor or a large ligand, or was on Mo or a silicide.", "Against 9 binding energies of H, O and small molecules on Ru, Rh and Ir, derived from measurements, the mean absolute error was 0.33 eV (29% of the mean size) in rev-vdW-DF2, 0.49 (43%) in r²SCAN+rVV10, 0.33 (29%) in optB88-vdW and 0.29 (25%) in RPBE. In rev-vdW-DF2, all of them were too strong. RPBE's error is mostly that of NH₃ and two alkanes, which it binds too weakly or not at all. In rev-vdW-DF2, 7 differences between them of over 0.2 eV (0.61 on average) were 25% off, and 100% had the right sign. So rev-vdW-DF2 missed our pass mark (0.2 eV and 25%, with differences under 50% off and 85% right in sign). Trends between faces are barely tested. No measured case had a halogen, a precursor or a large ligand, or was on Mo or a compound."], "this_network": {"fragments": 50, "steps": {"with a saddle": 61, "with no saddle on their lowest proposed path": 4, "with an estimated top": 3, "dropped, since a fragment of theirs falls apart by itself": 1, "left out for want of a value": 1}, "layers": 8, "left_out": ["SiF3I* → SiF2I* + F*"]}, "how_steps_are_given": "Each functional's list is the reaction energy and the barrier (electronic, in eV), and log10 of the rate constant per second at 200, 300 and 400 °C. All are for the bare face, and count from reactants that lie apart, so crowding changes them. A rate is the constant times each reactant's coverage, and a landing's is for one site at its dose's pressure. The bonds and the prefactor are rev-vdW-DF2's, and the prefactor goes with the electronic barrier at 300 °C. The lists of fastest steps rank only scissions, chosen transfers and desorption, and not additions or most other reverse steps, which may be faster.", "cycle": {"simulation": "rev-vdW-DF2's at 325 °C", "outcome": "self-limited growth; a dose converts or removes nearly all of the main solid within reach, so the amounts may depend on that assumed depth", "its last cycle's balance for each Nb atom, to two figures, without traces but with side reactions, which an endless supply of gas can make huge": "2.1 NbF5(g) + 1600 SiH2I2(g) → NbSi2(s) + 0.74 NbI5(g) + 0.35 NbI4(g) + 2.3 SiF4(g) + 14 SiI4(g) + 0.36 SiHF3(g) + 0.14 SiHI3(g) + 0.15 SiF2(g) + 1600 SiI2(g) + 24 SiH3I(g) + 1600 H2(g) + 0.28 SiH4(g) + 1.2 HI(g)", "doubt": "For its gases to leave at 325 °C, the model's crowding has to weaken their binding: NbI5's by at least 1.2 eV and NbI4's by at least 1.8 eV. On a real face they may stay, or react in another way.", "route": "One closed route along that cycle's net flows, for one unit of NbSi2. Others run beside it, so its net reaction needn't be the balance.", "net": {"reaction": "NbF5(g) + 13/2 SiH2I2(g) → NbSi2(s) + 5/4 SiF4(g) + 13/4 SiI4(g) + 13/2 H2(g)", "electronic energy, and free energy at 200, 300 and 400 °C with each gas at 1 bar, in eV": {"rev-vdW-DF2": [-3.75, -4.86, -5.06, -5.27], "r²SCAN+rVV10": [-3.8, -4.92, -5.12, -5.33], "optB88-vdW": [-3.25, -4.36, -4.56, -4.77], "RPBE": [-2.32, -3.43, -3.63, -3.84]}, "agreement": "The functionals agree on the sign at 300 °C, where they differ by up to 1.49 eV, or 32% of its mean size.", "by_other_methods": {"about": "Enthalpy at 298 K, partly from measurement. The gases and the solid's free atoms are in each method, in Gaussians, with rev-vdW-DF2's vibrations. The atoms condense by their elements' measured enthalpies of sublimation (CRC Handbook, 2000), and a compound forms from its elements in rev-vdW-DF2. It has no spin–orbit coupling, whose lowering of a heavy atom would put deposition further downhill. No rate or simulation uses it. Against the tabulated enthalpies of 12 reductions of gaseous halides and oxides by H₂, the mean absolute error was 0.46 eV (20% of the mean size) in ωB97M-V, 0.55 (23%) in ωB97M(2) and 0.35 (15%) in CCSD(T). So ωB97M-V missed our pass mark (0.5 eV and 15%). On the 26 reactions by which the slabs' methods were checked, the mean absolute error was 0.72 eV (21% of the mean size) in ωB97M-V, 0.85 (25%) in ωB97M(2) and 0.32 (9.4%) in CCSD(T). On the 3 that burn ligands, the mean absolute error was 1.68 eV (2.7% of the mean size) in ωB97M-V, 1.68 (2.7%) in ωB97M(2) and 0.32 (2.1%) in CCSD(T) (on the 1 that gave a value). No scored case had Rh or Ir.", "enthalpy_at_25_°C_eV": {"CCSD(T)": -5.31, "ωB97M-V": -4.66, "ωB97M(2)": -4.61}}}, "doses": [{"dose": "NbF5", "sum": "1.321 NbSi2(s) + NbF5(g) → 0.4643 Nb5Si3(s) + 5/4 SiF4(g)", "steps": [{"step": "NbF5(g) → NbF5*", "rev-vdW-DF2": [-0.71, 0.0, 3.8, 3.7, 3.7], "r²SCAN+rVV10": [-1.01, 0.0, 3.8, 3.7, 3.7], "optB88-vdW": [-0.78, 0.0, 3.8, 3.7, 3.7], "RPBE": [0.67, 0.67, -8.5, -7.1, -6.0]}, {"step": "NbF5* → NbF4* + F*", "rev-vdW-DF2": [-0.71, 0.01, 12.5, 12.6, 12.6], "r²SCAN+rVV10": [-0.67, 0.03, 12.4, 12.5, 12.5], "optB88-vdW": [-0.71, 0.01, 12.5, 12.5, 12.6], "RPBE": [-1.14, 0.0, 13.0, 13.0, 12.9], "bonds_at_the_saddle": "Nb–F 2.71 Å", "log10_prefactor": 12.7}, {"step": "NbF4* → NbF3* + F*", "rev-vdW-DF2": [-0.24, 0.47, 7.4, 8.2, 8.8], "r²SCAN+rVV10": [-0.5, 0.18, 10.5, 10.8, 11.0], "optB88-vdW": [-0.2, 0.45, 7.6, 8.4, 9.0], "RPBE": [0.03, 0.63, 5.6, 6.8, 7.6], "bonds_at_the_saddle": "Nb–F 3.55 Å", "log10_prefactor": 12.4}, {"step": "NbF3* → NbF2* + F*", "note": "Its lowest proposed path had no saddle. Any further barrier is the height of a pose on that path over the lowest one.", "rev-vdW-DF2": [-0.15, 0.08, 11.8, 11.9, 12.0], "r²SCAN+rVV10": [-0.22, 0.22, 10.3, 10.7, 11.0], "optB88-vdW": [-0.13, 0.12, 11.3, 11.6, 11.7], "RPBE": [-0.2, 0.01, 12.6, 12.6, 12.6], "log10_prefactor": 12.6}, {"step": "NbF2* → NbF* + F*", "rev-vdW-DF2": [-0.36, 0.47, 7.7, 8.6, 9.2], "r²SCAN+rVV10": [-0.28, 0.69, 5.4, 6.7, 7.6], "optB88-vdW": [-0.29, 0.52, 7.2, 8.2, 8.9], "RPBE": [-0.41, 0.39, 8.6, 9.3, 9.8], "bonds_at_the_saddle": "Nb–F 3.17 Å", "log10_prefactor": 12.8}, {"step": "NbF* → Nb* + F*", "rev-vdW-DF2": [0.86, 0.86, 3.1, 4.8, 6.0], "r²SCAN+rVV10": [0.6, 0.85, 3.2, 4.7, 5.8], "optB88-vdW": [0.85, 0.85, 3.2, 4.9, 6.0], "RPBE": [1.08, 1.08, 0.8, 2.9, 4.4], "bonds_at_the_saddle": "Nb–F 2.82 Å", "log10_prefactor": 12.4}, {"step": "Nb* → Nb(s)", "reaction_energy_eV": {"rev-vdW-DF2": -0.3, "r²SCAN+rVV10": 0.05, "optB88-vdW": -0.34, "RPBE": -0.16}}, {"step": "SiF4* → SiF4(g)", "times": "5/4", "rev-vdW-DF2": [0.22, 0.22, 12.9, 13.1, 13.1], "r²SCAN+rVV10": [0.26, 0.26, 12.5, 12.8, 13.0], "optB88-vdW": [0.3, 0.3, 12.1, 12.5, 12.7], "RPBE": [-0.08, 0.0, 13.0, 13.1, 13.1], "log10_prefactor": 15.0}, {"step": "SiF3* + F* → SiF4*", "times": "5/4", "rev-vdW-DF2": [0.31, 0.95, 2.0, 3.7, 5.0], "r²SCAN+rVV10": [0.27, 0.94, 2.1, 3.9, 5.1], "optB88-vdW": [0.26, 0.91, 2.4, 4.1, 5.3], "RPBE": [-0.02, 0.86, 3.0, 4.6, 5.7], "bonds_at_the_saddle": "Si–F 1.73 Å", "log10_prefactor": 12.1}, {"step": "SiF2* + F* → SiF3*", "times": "5/4", "rev-vdW-DF2": [-0.26, 0.0, 12.9, 12.9, 12.8], "r²SCAN+rVV10": [-0.26, 0.0, 12.9, 12.8, 12.7], "optB88-vdW": [-0.29, 0.0, 12.9, 12.8, 12.8], "RPBE": [-0.35, 0.0, 13.0, 13.1, 13.1], "bonds_at_the_saddle": "Si–F 2.23 Å", "log10_prefactor": 12.9}, {"step": "5/7 NbSi2(s) → 1/7 Nb5Si3(s) + Si*", "times": "13/4", "reaction_energy_eV": {"rev-vdW-DF2": 0.27, "r²SCAN+rVV10": 0.28, "optB88-vdW": 0.15, "RPBE": 0.23}}, {"step": "1/2 Nb(s) + Si* → 1/2 NbSi2(s)", "times": "2", "reaction_energy_eV": {"rev-vdW-DF2": -0.68, "r²SCAN+rVV10": -0.78, "optB88-vdW": -0.56, "RPBE": -0.66}}, {"step": "Si* + F* → SiF*", "times": "5/4", "rev-vdW-DF2": [-0.3, 0.96, 2.9, 4.7, 5.9], "r²SCAN+rVV10": [-0.28, 1.02, 2.3, 4.2, 5.5], "optB88-vdW": [-0.19, 1.04, 2.1, 4.0, 5.4], "RPBE": [-0.39, 1.03, 2.2, 4.1, 5.4], "bonds_at_the_saddle": "F–Si 2.00 Å", "log10_prefactor": 13.2}, {"step": "SiF* + F* → SiF2*", "times": "5/4", "rev-vdW-DF2": [0.26, 0.7, 5.3, 6.6, 7.6], "r²SCAN+rVV10": [0.33, 0.83, 3.9, 5.5, 6.6], "optB88-vdW": [0.16, 0.69, 5.5, 6.8, 7.7], "RPBE": [0.17, 0.77, 4.7, 6.1, 7.1], "bonds_at_the_saddle": "F–Si 1.93 Å", "log10_prefactor": 12.8}]}, {"dose": "SiH2I2", "sum": "0.4643 Nb5Si3(s) + 13/2 SiH2I2(g) → 2.321 NbSi2(s) + 13/4 SiI4(g) + 13/2 H2(g)", "steps": [{"step": "SiH2I2(g) → SiH2I2*", "times": "13/2", "rev-vdW-DF2": [-1.57, 0.0, 4.7, 4.6, 4.6], "r²SCAN+rVV10": [-1.6, 0.0, 4.7, 4.6, 4.6], "optB88-vdW": [-1.5, 0.0, 4.7, 4.6, 4.6], "RPBE": [-0.36, 0.0, 4.0, 3.6, 3.3]}, {"step": "SiH2I2* → SiHI* + H* + I*, with no saddle by assumption", "times": "13/2", "note": "Many starts of SiH2I2* fell apart as they relaxed on the learned potential PET-MAD, so the simulation lets it split and rejoin with no saddle, beside any path that has one. DFT didn't test that.", "reaction_energy_eV": {"rev-vdW-DF2": -1.01, "r²SCAN+rVV10": -1.11, "optB88-vdW": -0.87, "RPBE": -1.03}}, {"step": "SiHI* → SiI* + H*", "times": "13/2", "rev-vdW-DF2": [-0.45, 0.02, 13.0, 13.1, 13.1], "r²SCAN+rVV10": [-0.53, 0.03, 13.0, 13.1, 13.1], "optB88-vdW": [-0.45, 0.04, 13.0, 13.0, 13.1], "RPBE": [-0.45, 0.02, 13.0, 13.1, 13.1], "bonds_at_the_saddle": "Si–H 1.94 Å", "log10_prefactor": 13.3}, {"step": "SiI* → Si* + I*", "times": "13/4", "rev-vdW-DF2": [-0.25, 0.42, 7.8, 8.6, 9.2], "r²SCAN+rVV10": [-0.26, 0.51, 6.9, 7.9, 8.5], "optB88-vdW": [-0.29, 0.44, 7.6, 8.5, 9.0], "RPBE": [-0.15, 0.56, 6.4, 7.4, 8.1], "bonds_at_the_saddle": "Si–I 2.62 Å", "log10_prefactor": 12.3}, {"step": "1/7 Nb5Si3(s) + Si* → 5/7 NbSi2(s)", "times": "13/4", "reaction_energy_eV": {"rev-vdW-DF2": -0.27, "r²SCAN+rVV10": -0.28, "optB88-vdW": -0.15, "RPBE": -0.23}}, {"step": "SiI* + I* → SiI2*", "times": "13/4", "rev-vdW-DF2": [0.95, 1.02, 2.0, 3.9, 5.3], "r²SCAN+rVV10": [0.89, 1.15, 0.7, 2.8, 4.3], "optB88-vdW": [0.92, 0.96, 2.7, 4.5, 5.8], "RPBE": [0.94, 0.99, 2.4, 4.2, 5.5], "bonds_at_the_saddle": "I–Si 2.88 Å", "log10_prefactor": 12.9}, {"step": "SiI2* + I* → SiI3*", "times": "13/4", "rev-vdW-DF2": [0.62, 0.68, 5.3, 6.6, 7.5], "r²SCAN+rVV10": [0.92, 0.98, 2.1, 4.0, 5.3], "optB88-vdW": [0.49, 0.56, 6.6, 7.7, 8.4], "RPBE": [0.54, 0.63, 5.9, 7.1, 7.9], "bonds_at_the_saddle": "I–Si 3.25 Å", "log10_prefactor": 12.6}, {"step": "SiI3* + I* → SiI4*, with no saddle by assumption", "times": "13/4", "note": "Many starts of SiI4* fell apart as they relaxed on the learned potential PET-MAD, so the simulation lets it split and rejoin with no saddle, beside any path that has one. DFT didn't test that.", "reaction_energy_eV": {"rev-vdW-DF2": 1.67, "r²SCAN+rVV10": 1.73, "optB88-vdW": 1.58, "RPBE": 1.37}}, {"step": "SiI4* → SiI4(g)", "times": "13/4", "rev-vdW-DF2": [0.94, 0.94, 7.5, 9.0, 10.1], "r²SCAN+rVV10": [0.85, 0.85, 8.4, 9.8, 10.7], "optB88-vdW": [0.99, 0.99, 7.0, 8.6, 9.7], "RPBE": [-0.3, 0.0, 13.0, 13.1, 13.1], "log10_prefactor": 17.3}, {"step": "2 H* → H2*", "times": "13/2", "note": "Its top is the highest of several saddles.", "rev-vdW-DF2": [0.68, 1.35, -0.7, 1.9, 3.7], "r²SCAN+rVV10": [0.78, 1.51, -2.5, 0.4, 2.5], "optB88-vdW": [0.68, 1.31, -0.3, 2.2, 4.0], "RPBE": [0.61, 1.27, 0.1, 2.6, 4.3], "bonds_at_the_saddle": "H–H 0.77 Å", "log10_prefactor": 13.7}, {"step": "H2* → H2(g)", "times": "13/2", "rev-vdW-DF2": [0.23, 0.23, 13.0, 13.1, 13.1], "r²SCAN+rVV10": [0.3, 0.3, 12.4, 12.8, 13.1], "optB88-vdW": [0.16, 0.16, 13.0, 13.1, 13.1], "RPBE": [0.02, 0.02, 13.0, 13.1, 13.1], "log10_prefactor": 15.1}]}]}, "competing_reactions": {"fastest_steps_of_each_reactant_and_ligand": {"NbF5*": [{"step": "NbF5* → NbF4* + F*", "values": "as above"}, {"step": "NbF5* → NbF5(g)", "rev-vdW-DF2": [0.71, 0.71, 10.6, 11.8, 12.6], "r²SCAN+rVV10": [1.01, 1.01, 7.4, 9.1, 10.3], "optB88-vdW": [0.78, 0.78, 9.9, 11.1, 12.0], "RPBE": [-0.67, 0.0, 13.0, 13.1, 13.1], "log10_prefactor": 18.0}, {"step": "NbF5* + SiI3* → NbF4* + SiFI3*", "note": "In DFT further bonds parted beyond its top.", "rev-vdW-DF2": [0.21, 0.43, 7.2, 8.0, 8.5], "r²SCAN+rVV10": [0.22, 0.34, 8.2, 8.8, 9.2], "optB88-vdW": [0.15, 0.46, 6.8, 7.7, 8.3], "RPBE": [-0.46, 0.83, 3.0, 4.5, 5.6], "bonds_at_the_saddle": "Nb–F 2.40 Å, F–Si 2.25 Å", "log10_prefactor": 11.8}], "SiH2I2*": [{"step": "SiH2I2* → SiHI* + H* + I*, with no saddle by assumption", "values": "as above"}, {"step": "SiH2I2* → SiH2I* + I*", "rev-vdW-DF2": [-0.83, 0.02, 12.3, 12.3, 12.3], "r²SCAN+rVV10": [-0.85, 0.0, 12.4, 12.4, 12.4], "optB88-vdW": [-0.69, 0.02, 12.2, 12.3, 12.3], "RPBE": [-0.81, 0.06, 11.8, 11.9, 12.0], "bonds_at_the_saddle": "I–Si 3.02 Å", "log10_prefactor": 12.4}, {"step": "SiH2I2* → SiHI2* + H*", "note": "Its lowest proposed path had no saddle. Any further barrier is the height of a pose on that path over the lowest one. In DFT further bonds parted beyond its top.", "rev-vdW-DF2": [-0.19, 0.44, 8.7, 9.4, 9.9], "r²SCAN+rVV10": [-0.16, 0.48, 8.4, 9.1, 9.7], "optB88-vdW": [-0.18, 0.52, 7.9, 8.7, 9.3], "RPBE": [-0.23, 0.31, 10.1, 10.6, 10.9], "log10_prefactor": 13.3}, {"step": "SiH2I2* → SiH2I2(g)", "rev-vdW-DF2": [1.57, 1.57, 0.8, 3.5, 5.4], "r²SCAN+rVV10": [1.6, 1.6, 0.4, 3.2, 5.1], "optB88-vdW": [1.5, 1.5, 1.5, 4.1, 5.9], "RPBE": [0.36, 0.36, 13.0, 13.1, 13.1], "log10_prefactor": 17.3}]}, "the_precursor_alone": {"about": "One dose and purge of the precursor on the clean face at 400 °C, in rev-vdW-DF2's simulation.", "gases_given_off_less_taken_up_per_nm2": {"NbF5(g)": -7.3, "SiF4(g)": 6.3, "NbF4(g)": 1.7, "SiF2(g)": 0.047}, "left_on_each_nm2": {"NbF*": 4.5, "F*": 0.35}, "one_of_its_routes": "0.1786 NbSi2(s) + NbF5(g) → 0.03571 Nb5Si3(s) + NbF4(g) + 1/4 SiF4(g)", "steps": [{"step": "NbF5(g) → NbF5*", "values": "as above"}, {"step": "NbF5* → NbF4* + F*", "values": "as above"}, {"step": "NbF4* → NbF4(g)", "rev-vdW-DF2": [2.17, 2.17, -4.8, -0.9, 1.7], "r²SCAN+rVV10": [2.27, 2.27, -5.9, -1.9, 0.9], "optB88-vdW": [2.2, 2.2, -5.1, -1.2, 1.5], "RPBE": [1.26, 1.26, 4.9, 7.0, 8.5], "log10_prefactor": 18.1}, {"step": "5/7 NbSi2(s) → 1/7 Nb5Si3(s) + Si*", "times": "1/4", "values": "as above"}, {"step": "Si* + F* → SiF*", "times": "1/4", "values": "as above"}, {"step": "SiF* + F* → SiF2*", "times": "1/4", "values": "as above"}, {"step": "SiF2* + F* → SiF3*", "times": "1/4", "values": "as above"}, {"step": "SiF3* + F* → SiF4*", "times": "1/4", "values": "as above"}, {"step": "SiF4* → SiF4(g)", "times": "1/4", "values": "as above"}]}, "by_thermodynamics": {"about": "Each reactant's most favourable overall reaction by itself or with the film, whatever its rate, among the calculated solids and this network's gases, by rev-vdW-DF2's free energy at 300 °C.", "NbF5": {"reaction": "1.321 NbSi2(s) + NbF5(g) → 0.4643 Nb5Si3(s) + 5/4 SiF4(g)", "electronic energy, and free energy at 200, 300 and 400 °C with each gas at 1 bar, in eV": {"rev-vdW-DF2": [-1.81, -1.79, -1.79, -1.8], "r²SCAN+rVV10": [-2.28, -2.26, -2.26, -2.26], "optB88-vdW": [-1.94, -1.92, -1.92, -1.92], "RPBE": [-1.56, -1.54, -1.54, -1.54]}, "agreement": "The functionals agree on the sign at 300 °C, where they differ by up to 0.72 eV, or 38% of its mean size."}, "SiH2I2": {"reaction": "SiH2I2(g) → 1/2 Si(s) + 1/2 SiI4(g) + H2(g)", "electronic energy, and free energy at 200, 300 and 400 °C with each gas at 1 bar, in eV": {"rev-vdW-DF2": [-0.11, -0.29, -0.32, -0.35], "r²SCAN+rVV10": [-0.06, -0.24, -0.27, -0.3], "optB88-vdW": [-0.1, -0.27, -0.3, -0.34], "RPBE": [0.06, -0.11, -0.14, -0.17]}, "agreement": "The functionals agree on the sign at 300 °C, where they differ by up to 0.18 eV, or 70% of its mean size."}}, "decomposition_in_the_gas": {"method": "Single points in Gaussian bases in our DFT code, on PBE0-D3(BJ) structures, for the single steps that a search with the learned potential OrbMol-v2 found likeliest. Saddles have transition-state theory's rates, and bonds that break without one a ceiling, from rejoining at every collision. The rates are for 10 Pa of the vapour in 100 Pa of N2, and are forward ones alone, so less is lost where the products rejoin. Surfaces, chains and routes of several steps aren't counted, and can be far faster. Against 5 measured rates of silanes' and aluminium alkyls' eliminations at high pressure, the rates were off by a mean factor of 18.1 in ωB97M-V, 19.8 in PBE0-D3(BJ) and 86.0 in r²SCAN-D4. As free-energy barriers, in ωB97M-V, 8 differences between them of over 0.2 eV (0.68 on average) were 29% off, and 100% had the right sign. So ωB97M-V missed our pass mark (tenfold, with differences under 50% off and 85% right in sign). No transition metal's rate was checked, nor the slowing at low pressure. These rates aren't in the simulation.", "NbF5": {"fastest_at_400_°C": "NbF5 → NbF4 + F", "doubts": ["Some of these results are doubtful; see the notes after them."], "log10 of a ceiling on the calculated channels' forward rate per second at 200, 300 and 400 °C": {"ωB97M-V": [-38.3, -28.5, -21.6], "PBE0-D3(BJ)": [-37.7, -28.0, -21.2], "r²SCAN-D4": [-41.2, -30.9, -23.7], "ωB97M(2)": [-39.0, -29.1, -22.1], "CCSD(T)": [-38.6, -28.7, -21.8]}, "notes_on_the_results": {"doubts": ["The splitting of Nb2F10 or Nb3F15 isn't counted as decomposition. In ωB97M-V, 25.3% of the formula units in 10 Pa are single NbF5 at 100 °C, and 100% at 400 °C. The total lacks their reactions with each other, and the oligomers' own channels."]}}, "SiH2I2": {"fastest_at_400_°C": "SiH2I2 → SiHI + HI", "log10 of the calculated channels' forward rate per second at 200, 300 and 400 °C": {"ωB97M-V": [-13.2, -8.7, -5.7], "PBE0-D3(BJ)": [-14.2, -9.5, -6.2], "r²SCAN-D4": [-14.1, -9.3, -6.1], "ωB97M(2)": [-13.8, -9.3, -6.1], "CCSD(T)": [-13.5, -9.0, -5.8]}}}}, "simulated_growth": {"about": "Simulated every 25 °C. Growth is the metal's atoms a nm² in the last cycle, and counts from 0.15. It's unlimited, as in chemical vapour deposition, if it's over 30 or if a dose of the precursor by itself still deposits over a quarter as much after 200 to 1,900 s of it, on the shared steps, which lack any traps or routes that this cycle's add. That deposit may then still be changing, by tenfold or more. What one reactant deposits otherwise is named at about that share, and etching is a net loss of the metal. Such rates assume an endless supply of gas. Self-limited growth needn't be saturated, since the cycle may clear the residues that stop a reactant by itself. A window is where growth is self-limited, the metal's share of the deposit is within 9 at.% of the film's, the precursor doesn't go on depositing with its residues, and no foreign solid is named. One is named only if it's favoured at the end of every dose (in unlimited growth, of the precursor's), among the elements and the incomplete set of compounds, nearly all binary, that were calculated. The face also has to hold over one atom a nm² of each of its foreign elements, even if only in whole ligands, so a solid may be favoured within a window too. Of several, the one that gains most for each of its atoms is named, though another may be more stable. Where the cycles swing, and no solid passes that test in all of them, one that passes it in over half of them is named. All four functionals put every checked deposition from a halide, a carbonyl or RuO4 too far uphill, by about half of its enthalpy's mean size, so a lack of growth, or etching, may be false even where they agree.", "doubt": "Its outcome depends on steps whose tops weren't found. At 150 °C in optB88-vdW the cycles don't settle, but swing, and their mean is given. Such swings need the model's uniform layer, and may not be real. In rev-vdW-DF2 at 225 to 400 °C a dose converts or removes nearly all of the main solid in the one layer within reach, so with a deeper reach it might go on. Near or below the simulated amounts of F*, I* and Si*, DFT's layers rebuild the face or react, so their saturation is unsure, and a real face may go on reacting. Whether rev-vdW-DF2 has a window rests on which adsorbates are assumed to crowd each other.", "rev-vdW-DF2": {"outcomes": {"50 to 150 °C": "no growth of NbSi2, with solid Nb3I8 favoured", "175 °C": "no growth of NbSi2", "200 °C": "self-limited growth, off the film's composition", "225 to 650 °C": "self-limited growth; a dose converts or removes nearly all of the main solid within reach, so the amounts may depend on that assumed depth"}, "°C": [100, 150, 200, 250, 300, 350, 400], "Nb in a cycle": [0, 0.024, 0.57, 4.6, 4.2, 3.9, 4.5], "Si in a cycle": [0, 0.015, 0.55, 9.2, 8.3, 7.8, 9.1], "Nb from the precursor alone": [-0.011, -0.01, -0.03, -0.033, -0.031, -0.061, "etches all within reach"], "at_175_°C_where_the_cycles_give_no_growth": {"left_on_each_nm2": {"F*": 7.8, "I*": 6.0, "H*": 1.8}, "most_limiting_step": "H* + I* → HI*, in the dose and purge of SiH2I2. Its barrier on the bare face is 1.87 eV. Made ten times faster both ways, it raises the growth a few cycles later from 0.14 to 0.43, the most of 24 tried that pile up no residue. Over the last 20 of 200 more cycles the mean growth is 0.43 with that haste, and 0.14 without."}}, "r²SCAN+rVV10": {"outcomes": {"50 °C": "no growth of NbSi2", "75 to 175 °C": "no growth of NbSi2, with solid Nb3I8 favoured", "275 to 525 °C": "self-limited growth; a dose converts or removes nearly all of the main solid within reach, so the amounts may depend on that assumed depth", "550 to 650 °C": "etching; a dose converts or removes nearly all of the main solid within reach, so the amounts may depend on that assumed depth"}, "°C": [100, 150, 200, 250, 300, 350, 400], "Nb in a cycle": [0, 0, 0.16, 2.1, 4.8, 4.2, 3.6], "Si in a cycle": [0, 0.02, 0.29, 4.2, 9.5, 8.4, 7.1], "Nb from the precursor alone": [0, -0.068, -0.03, -0.043, -0.099, "etches all within reach", "etches all within reach"], "at_175_°C_where_the_cycles_give_no_growth": {"left_on_each_nm2": {"F*": 17, "I*": 6.3, "H*": 2.5}, "most_limiting_step": "H* + I* → HI*, in the dose and purge of SiH2I2. Its barrier on the bare face is 1.95 eV. Made ten times faster both ways, it raises the growth a few cycles later from 0.029 to 0.16, the most of 24 tried that pile up no residue. Over the last 20 of 200 more cycles the mean growth is 0.16 with that haste, and 0.029 without."}}, "optB88-vdW": {"outcomes": {"50 °C": "no growth of NbSi2, with solid Nb3I8 favoured", "75 to 125 °C": "no growth of NbSi2, with solid NbI4 favoured", "150 to 175 °C": "self-limited growth, off the film's composition", "200 °C": "self-limited growth, off the film's composition; a dose converts or removes nearly all of the main solid within reach, so the amounts may depend on that assumed depth", "225 to 550 °C": "self-limited growth; a dose converts or removes nearly all of the main solid within reach, so the amounts may depend on that assumed depth", "575 to 650 °C": "etching; a dose converts or removes nearly all of the main solid within reach, so the amounts may depend on that assumed depth"}, "°C": [100, 150, 200, 250, 300, 350, 400], "Nb in a cycle": [0, 0.28, 2.1, 6.3, 5.7, 4.8, 4.4], "Si in a cycle": [0, 0.18, 2.4, 13, 11, 9.7, 8.9], "Nb from the precursor alone": [-0.0051, -0.05, -0.052, -0.032, -0.051, "etches all within reach", "etches all within reach"], "where_the_layer_swings_from_cycle_to_cycle_so_that_the_last_ones'_mean_is_given": "150 °C", "at_125_°C_where_the_cycles_give_no_growth": {"left_on_each_nm2": {"F*": 14, "I*": 6.4, "H*": 2.2}, "most_limiting_step": "SiI2* + I* → SiI3*, in the dose and purge of SiH2I2. Its barrier on the bare face is 0.56 eV. Made ten times faster both ways, it raises the growth a few cycles later from 0.0043 to 0.14, the most of 26 tried that pile up no residue. Over the last 20 of 200 more cycles the mean growth is 0.13 with that haste, and 0.0043 without."}}, "RPBE": {"outcomes": {"50 to 650 °C": "no growth of NbSi2"}, "°C": [100, 150, 200, 250, 300, 350, 400], "Nb in a cycle": [0, 0, -0.024, -0.013, 0, 0, 0], "Si in a cycle": [0, 0, -0.048, -0.025, 0, 0, 0], "Nb from the precursor alone": [0, 0, 0, 0, 0, 0, 0], "at_400_°C_where_the_cycles_give_no_growth": {"left_on_each_nm2": {"Si*": 14}, "most_limiting_step": "NbF4* → NbF3* + F*, in the dose and purge of NbF5. Its barrier on the bare face is 0.63 eV. Made ten times faster both ways, it raises the growth a few cycles later from 1.3e-06 to 6.1e-06, the most of 17 tried that pile up no residue. Over the last 20 of 200 more cycles the mean growth is 6.1e-06 with that haste, and 1.3e-06 without."}}, "rev-vdW-DF2, if every adsorbate crowds every other": {"50 °C": "no growth of NbSi2", "75 to 175 °C": "no growth of NbSi2, with solid Nb3I8 favoured", "200 °C": "no growth of NbSi2", "225 to 300 °C": "etching", "325 °C": "etching; a dose converts or removes nearly all of the main solid within reach, so the amounts may depend on that assumed depth", "350 to 375 °C": "etching", "400 to 650 °C": "etching; a dose converts or removes nearly all of the main solid within reach, so the amounts may depend on that assumed depth"}, "rev-vdW-DF2, if a metal atom can join or leave the film with one halogen, as at a kink": {"50 to 75 °C": "no growth of NbSi2, with solid NbI4 favoured", "100 °C": "no growth of NbSi2", "225 to 650 °C": "self-limited growth; a dose converts or removes nearly all of the main solid within reach, so the amounts may depend on that assumed depth"}}, "one_simulated_cycle": {"about": "Cycle 3 of rev-vdW-DF2's simulation at 325 °C, on each nm². Only the largest amounts are given.", "doses": [{"dose": "NbF5", "gases_given_off_less_taken_up": {"SiF4(g)": 9.0, "NbF5(g)": -8.4, "SiF2(g)": 0.56, "NbF4(g)": 0.084, "SiHF3(g)": 0.0062}, "left_after_its_purge": {"I*": 3.6, "NbF*": 2.6, "F*": 2.0, "NbI2*": 0.59, "NbI*": 0.065}, "change_in_solids": {"NbSi2(s)": -5.0, "Nb5Si3(s)": 2.0, "Nb3Si2(s)": 0.045}}, {"dose": "SiH2I2", "gases_given_off_less_taken_up": {"SiH2I2(g)": -6500, "H2(g)": 6300, "SiI2(g)": 6300, "SiH3I(g)": 94, "SiI4(g)": 54, "HI(g)": 4.9, "NbI5(g)": 3.0}, "left_after_its_purge": {"SiI*": 4.1, "Si*": 1.5, "I*": 0.8}, "change_in_solids": {"NbSi2(s)": 9.0, "Nb5Si3(s)": -2.0, "Nb3Si2(s)": -0.045}}]}, "simulated_window_up_to_400_°C": {"rev-vdW-DF2": "225 to 400 °C", "r²SCAN+rVV10": "200 to 400 °C", "optB88-vdW": "225 to 400 °C", "RPBE": "none", "agreement": "The functionals disagree on whether there is one.", "rev-vdW-DF2, if every adsorbate crowds every other": "none", "rev-vdW-DF2, if the steps whose tops weren't found have no barrier": "250 to 400 °C", "rev-vdW-DF2, if a metal atom can join or leave the film with one halogen, as at a kink": "125 to 400 °C", "self-limited growth, without the window's other conditions": {"rev-vdW-DF2": "200 to 400 °C", "r²SCAN+rVV10": "200 to 400 °C", "optB88-vdW": "150 to 400 °C", "RPBE": "none"}}}